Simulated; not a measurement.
{"formula": "KZn2(BO3)Cl2", "space_group": "R32", "property": "point defect", "of": {"defect": "S on Cl's site"}, "method": {"name": "HSE06 supercell at one k-point, with the atoms held where r²SCAN left them after a search in PBEsol, and corrected for its size", "program": "VASP 6.6.1, with our DFT code for the band gap and the permittivities, and pydefect 0.10.1 for the correction"}, "notes": ["The remaining notes are on the crystal's structure and ground state.", "The gap in r²SCAN is typically 20 to 30% too narrow, by our tests."], "caution": "Some of these results are doubtful; see the notes after them.", "values": {"host_band_gap_eV": 5.59, "stable_charges": [3, 2, 1, 0, -1], "transition_levels": [{"charges": "+3/+2", "above_valence_band_eV": 0.09, "below_conduction_band_eV": 5.5}, {"charges": "+2/+1", "above_valence_band_eV": 0.45, "below_conduction_band_eV": 5.14}, {"charges": "+1/0", "above_valence_band_eV": 1.58, "below_conduction_band_eV": 4.01}, {"charges": "0/-1", "above_valence_band_eV": 2.97, "below_conduction_band_eV": 2.62}]}, "structure": {"cell": {"a": 4.948, "c": 26.383}, "sites": [["K", "3a", 0, 0, 0], ["Zn", "6c", 0, 0, 0.1944], ["B", "3b", 0, 0, 0.5], ["O", "9e", 0.2774, 0, 0.5], ["Cl", "6c", 0, 0, 0.2798]], "relaxed_in": "r²SCAN", "starting_structure": "a calculated one from the Materials Project"}, "ground_state": {"method": "r²SCAN", "program": "our DFT code", "energy_above_hull_meV_per_atom": 0, "magnetic_order": "none"}, "notes_on_the_results": {"notes": ["Charges from +3 to −1 were calculated, in a supercell of 54 atoms whose images lie 9.9 Å apart. There, at one mean-value k-point, away from Γ, VASP relaxed about 32 defect structures with PBEsol, and then, with r²SCAN, the best at each charge that the defect held. A relaxation stops, often at its first step in the second functional, once it is predicted to gain under 4 meV more in the first or 8 meV in the second, and that gain is counted. One that runs out of steps may have up to 50 meV left. The size correction (after Kumagai and Oba) uses a static permittivity of 4.6 to 5.6 by axis.", "VASP then ran HSE06 on five of the defect's structures and on the perfect cell, with the atoms held. Those are the states that were stable in r²SCAN or might become so, and the hybrid hasn't tested any other charge. The valence-band top is the perfect cell's highest level, moved by r²SCAN's step from its k-point to the true top, and the gap of 5.6 eV is HSE06's by our DFT code.", "As the Fermi level rises through the gap, the defect's charge goes from +3 to +2, then +1, then 0, then −1. (+3/+2) lies 0.09 eV above the valence-band top and 5.50 eV below the conduction-band bottom. (+2/+1) lies 0.45 eV above the valence-band top and 5.14 eV below the conduction-band bottom. (+1/0) lies 1.58 eV above the valence-band top and 4.01 eV below the conduction-band bottom. (0/−1) lies 2.97 eV above the valence-band top and 2.62 eV below the conduction-band bottom.", "Counting from the valence-band top, the study from r²SCAN's energies, in the same gap, has (+2/+1) at 0.47 eV; (+1/0) at 1.38 eV; (0/−1) at 2.94 eV.", "At a charge of −1, it has 1 Zn at 2.17 Å and 3 K at 3.04 Å, where Cl had 1 Zn at 2.25 Å and 3 K at 3.19 Å. At a charge of 0, with one unpaired electron and 93% of the atoms' spin on one S, it has 1 Zn at 2.23 Å and 3 K at 3.22 to 3.37 Å, where Cl had 1 Zn at 2.25 Å and 3 K at 3.19 Å. At a charge of +1, it has 1 Cl at 2.07 Å, 1 Zn at 2.27 Å and 2 K at 3.24 Å, where Cl had 1 Zn at 2.25 Å and 3 K at 3.19 Å (of which 1 K is now 3.85 Å away), and lies 0.3 Å off the site, and one Cl atom has moved 2.5 Å towards the defect's site. At a charge of +2, with one unpaired electron and 68% of the atoms' spin on one S, it has 1 O at 1.63 Å and 1 Zn at 2.39 Å, where Cl had 1 Zn at 2.25 Å and 3 K at 3.19 Å (of which 3 K are now 3.45 to 5.57 Å away), and lies 2.3 Å off the site, and one O atom has moved 0.9 Å towards the defect's site. At a charge of +3, it has 1 O at 1.67 Å and 1 Cl at 2.03 Å, where Cl had 1 Zn at 2.25 Å and 3 K at 3.19 Å (of which 3 K are now 4.01 to 6.18 Å away and 1 Zn is now 3.19 Å away), and lies 3.0 Å off the site, and one K atom has moved 1.3 Å away from the defect's site.", "At a charge of +2, HSE06 leaves a force of 0.7 eV/Å, net of any in the perfect cell, on an atom, so that state might gain up to some tenths of an eV by relaxing.", "Where this defect's charge is +3, +2 or +1, an atom has left its site, or a carrier lies some way off, so the defect has no clear centre. The size correction's point charge is then put at whichever of several places, among the defect's parts, makes the correction largest. One point charge describes so extended a defect only roughly, so those energies and their levels are less sure.", "At a charge of +1 at least one starting structure didn't settle, or rearranged the whole cell, and is left out. That near the valence-band top, and at so high a charge, (+3/+2) may not lie in the gap at all, given the error of the correction for the cell's size.", "At a charge of +2 and +3 it has moved so far that it is really an interstitial beside a vacancy. Only the nearest neighbours are listed, so longer bonds may be left out.", "In the study in r²SCAN, the last hole at a charge of +3 and +2 is bound hardly more deeply, if at all, than one that traps itself in the perfect crystal, which gains 0.42 eV with its self-interaction avoided. So it may belong or pass to the host, and those charges may not be stable. HSE06 often makes so wide a gap too narrow, by a few tenths of an eV or, in the widest, by over 2 eV, so levels may lie further from one edge or both than is given, and one just inside the true gap may be missed.", "At positive charges the search also started with this S bonded to a neighbouring atom. Where that left a charge with several likely forms, r²SCAN relaxed each, and chose among them. A lower form that none of the starts leads to isn't ruled out."], "on_the_method": {"known_error": "Only two deep acceptors' levels were checked, which were 0.06 and 0.13 eV deeper than measured."}}, "run_times": {"this_property": ["Our DFT code, r²SCAN single point (9 atoms, 50 k-points): 5 s on 4 vCPUs (AMD EPYC).", "Our DFT code, HSE06 single point with band energies (9 atoms, 32 k-points, bands at 1 k-point): 23 s on 16 vCPUs (AMD EPYC).", "Our DFT code, r²SCAN single point with band energies (9 atoms, 108 k-points, bands at 4 k-points): 5 s on 4 vCPUs (AMD EPYC).", "Our DFT code, r²SCAN DFPT Γ-point phonons, permittivity and Born charges with their ground state (9 atoms, 50 k-points, further k-points of its own for the field's response): 16 s on 16 vCPUs (AMD EPYC).", "pydefect, finite-size charge corrections, 36 runs: 2 to 5 s each on 4 vCPUs, summing to 1.9 min.", "Its runs, timed or not, include those on the perfect crystal, and the semilocal search for the defect's structures."]}}